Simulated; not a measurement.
{"formula": "NbP2S8", "space_group": "P-4n2", "property": "surface energy and band edges", "of": {"face": "(1 0 0)", "termination": "P, with S at 0.61 Å, S at 1.38 Å, S at 1.73 Å and S at 2.19 Å beneath it as cut"}, "method": {"name": "r²SCAN on a slab", "program": "dft"}, "notes": ["The cut isn't flat, but goes round some atoms.", "The cut breaks 4.3 P–S (2.12 to 2.13 Å) bonds per nm², for the two new faces together.", "The slab is bare and stoichiometric. A learned potential (PET-OMat) chose its cut and starting positions, from which r²SCAN relaxed it.", "The remaining notes are on the crystal's structure and ground state.", "The gap in r²SCAN is typically 20 to 30% too narrow, by our tests."], "caution": "Some of these results are doubtful; see the notes after them.", "structure": {"cell": {"a": 12.155, "c": 7.579}, "sites": [["Nb", "4f", 0.0832, 0.4168, 0.25], ["P", "8i", 0.075, 0.1737, 0.0746], ["S", "8i", 0.0095, 0.7762, 0.2863], ["S", "8i", 0.0214, 0.8537, 0.8456], ["S", "8i", 0.0582, 0.5591, 0.4868], ["S", "8i", 0.1843, 0.2874, 0.0089]], "relaxed_in": "r²SCAN", "starting_structure": "a measured one from the Crystallography Open Database", "slab": {"atoms": 44, "thickness_A": 12.2, "surface_cell": {"a": 7.58, "b": 12.16, "gamma": 90.0}}}, "values": {"surface_energy_J_per_m2": null, "ionisation_energy_eV": null, "electron_affinity_eV": null}, "ground_state": {"method": "r²SCAN", "program": "dft", "energy_above_hull_meV_per_atom": 0, "magnetic_order": "none"}, "notes_on_the_results": {"notes": ["More than 3.5 Å below the face, neighbouring atoms move 0.5 Å against each other as the slab relaxes, so it may no longer be a piece of this crystal. So its figures are unreliable, and none is given as a value.", "The remaining notes are on the crystal's structure and ground state.", "Its volume ends 7% larger than in the measured structure from which it began, which is beyond the usual error."], "on_the_method": {"known_error": "None applies, since it gives no value."}}, "run_times": {"this_property": ["The learned potential PET-OMat, first guess at the structure, which DFT may not use (44 atoms): 10 s on 4 vCPUs (AMD EPYC).", "The learned potential PET-OMat, screening and relaxations of candidate slabs, 4 runs: from 3.2 min (at most 128 atoms, 1 face) to 10 min (at most 200 atoms, 7 faces) on 16 vCPUs, summing to 21 min.", "r²SCAN relaxation in a fixed cell, 10 runs (cell with vacuum): from 44 s (88 atoms, 4 k-points, 6 steps) to 3.3 min (132 atoms, 4 k-points, 9 steps) on 16 vCPUs (AMD EPYC), summing to 16 min.", "r²SCAN single point, 20 runs: from 15 s (88 atoms, 1 k-point, cell with vacuum) to 5.0 min (132 atoms, 20 k-points, cell with vacuum) on 16 vCPUs (AMD EPYC), summing to 25 min.", "r²SCAN single point, 3 runs: from 19 s to 22 s (both of those: 44 atoms, 16 k-points) on 4 vCPUs (AMD EPYC), summing to 63 s.", "r²SCAN single point with band energies, 4 runs (132 atoms, cell with vacuum): from 2.7 min (4 k-points, bands at 8 k-points) to 5.3 min (6 k-points, bands at 12 k-points) on 16 vCPUs (AMD EPYC), summing to 15 min.", "r²SCAN single point with band energies (44 atoms, 8 k-points, bands at 1 k-point): 14 s on 4 vCPUs (AMD EPYC).", "HSE06 single point with band energies (44 atoms, 4 k-points, bands at 1 k-point): 29 s on 32 vCPUs (AMD EPYC).", "HSE06 single point, 4 runs (88 atoms, cell with vacuum): from 61 s (1 k-point) to 7.2 min (4 k-points) on 16 vCPUs (AMD EPYC), summing to 16 min.", "Together these used 25 vCPU-hours.", "These runs were for 6 cuts of its faces together."]}}